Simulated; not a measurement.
{"formula": "FeTe3O7Br", "space_group": "P2_1/c", "property": "band gap", "method": {"name": "HSE06, without phonons or spin–orbit coupling, but for the values that name the coupling", "program": "dft", "known_error": "In our tests on 44 magnetic insulators of 3d metals, HSE06 missed the measured gap, mostly an edge of absorption, by 0.7 eV on average, and was usually too wide."}, "notes": ["Excitations within a partly filled d shell can absorb light far below this gap.", "That is with the moments along c, and is only an estimate, since a magnet's band edges may be other states in the two methods.", "Coordinates of k are in the reciprocal axes of the conventional cell.", "The remaining notes are on the crystal's structure and ground state.", "r²SCAN+U can choose the wrong magnetic order, or give one to a crystal that really has none."], "structure": {"cell": {"a": 11.202, "b": 7.407, "c": 10.975, "beta": 109.83}, "sites": [["Fe", "4e", 0.1136, 0.1291, 0.0883], ["Te", "4e", 0.0965, 0.0096, 0.7668], ["Te", "4e", 0.2325, 0.0261, 0.4326], ["Te", "4e", 0.3659, 0.6016, 0.5722], ["Br", "4e", 0.4936, 0.2149, 0.622], ["O", "4e", 0.0384, 0.0103, 0.911], ["O", "4e", 0.0875, 0.6069, 0.834], ["O", "4e", 0.1278, 0.2394, 0.2607], ["O", "4e", 0.1465, 0.1427, 0.5298], ["O", "4e", 0.2624, 0.503, 0.6585], ["O", "4e", 0.2752, 0.5039, 0.4064], ["O", "4e", 0.2758, 0.6721, 0.0577]], "relaxed_in": "r²SCAN+U (U = 2.5 eV on Fe)", "starting_structure": "a calculated one from the Materials Project"}, "values": {"band_gap_eV": 2.81, "gap_type": "direct", "valence_top_at": "zone-boundary point k = (0.5, 0, 0)", "conduction_bottom_at": "zone-boundary point k = (0.5, 0, 0)", "least_direct_gap_eV": 2.81, "band_gap_with_spin_orbit_eV": 2.76, "sizes_of_the_largest_moments_within_atomic_spheres_μB": {"Fe": 3.88, "O": 0.16}}, "ground_state": {"method": "r²SCAN+U", "program": "dft", "energy_above_hull_meV_per_atom": 0, "band_gap_eV": 2.11, "band_gap_with_spin_orbit_eV": 2.05, "magnetic_order": "antiferromagnetic"}, "notes_on_the_results": {"notes": ["The conduction bands are as low at Γ, to within 0.01 eV.", "The gap with spin–orbit coupling is HSE06's, less the 0.05 eV that the coupling takes from the gap in r²SCAN+U on this structure."]}, "run_times": {"this_property": ["HSE06 single point with band energies (48 atoms, 9 k-points, bands at 7 k-points, spin-polarised): 2.2 min on 32 vCPUs (Intel Xeon)."]}}